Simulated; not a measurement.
{"formula": "Na8SnSb4", "space_group": "Fd-3m", "property": "infrared spectrum", "method": {"name": "r²SCAN+rVV10, from the harmonic vibrations at Γ and the Born charges, with the response to a field in r²SCAN", "program": "dft", "known_error": "In our tests of r²SCAN on 200 measured infrared and Raman lines of 41 crystals, half of the frequencies were within 1.6% and nine in ten within 7%, soft ones worst, but no intensity was compared with a measurement."}, "notes": ["Only a few kinds of bond are examined in naming a mode's motion, so it may also stretch others.", "The lines are at their harmonic, transverse frequencies. Stability away from Γ wasn't calculated. Intensities are areas, averaged over directions and for a mole of the formula as it's written. A relative one has the largest as 100, and is null where symmetry forbids the line. Only the main shares of the kinetic energy are given.", "The values leave out spin–orbit coupling.", "The remaining notes are on the crystal's structure and ground state.", "With spin–orbit coupling a gap in r²SCAN+rVV10 is usually too narrow, so it needn't be nearer the real one than the gap without."], "caution": "The crystal's structure or ground state is in some doubt; see the notes after the results.", "structure": {"origin_choice": 2, "cell": {"a": 14.717}, "sites": [["Na", "16c", 0, 0, 0], ["Na", "48f", 0.3963, 0.125, 0.125], ["Sn", "8a", 0.125, 0.125, 0.125], ["Sb", "32e", 0.2366, 0.2366, 0.2366]], "relaxed_in": "r²SCAN+rVV10", "starting_structure": "a measured one from the Crystallography Open Database"}, "values": {"infrared_active_lines": 7, "strongest_line_cm-1": 147, "its_intensity_km_per_mol": 1200, "total_intensity_km_per_mol": 1798, "highest_polar_longitudinal_frequency_cm-1": 204, "lines": [{"frequency_cm-1": 53, "symmetry": "Eg", "relative_intensity": null, "raman_active": true, "kinetic_energy": "Sb 78%, Na 22%", "motion": "bends SnSb₄ groups"}, {"frequency_cm-1": 53, "symmetry": "T2g", "relative_intensity": null, "raman_active": true, "kinetic_energy": "Sb 64%, Sn 32%", "motion": "shifts SnSb₄ groups"}, {"frequency_cm-1": 53, "symmetry": "T1u", "relative_intensity": 1, "raman_active": false, "kinetic_energy": "Sb 42%, Na 33%, Sn 24%", "motion": "bends SnSb₄ groups"}, {"frequency_cm-1": 55, "symmetry": "T1g", "relative_intensity": null, "raman_active": false, "kinetic_energy": "Sb 84%, Na 16%", "motion": "turns SnSb₄ groups"}, {"frequency_cm-1": 68, "symmetry": "T2u", "relative_intensity": null, "raman_active": false, "kinetic_energy": "Sb 81%, Na 19%", "motion": "turns SnSb₄ groups"}, {"frequency_cm-1": 83, "symmetry": "Eu", "relative_intensity": null, "raman_active": false, "kinetic_energy": "Na 100%"}, {"frequency_cm-1": 92, "symmetry": "T1u", "relative_intensity": 0, "raman_active": false, "kinetic_energy": "Na 92%"}, {"frequency_cm-1": 93, "symmetry": "T1g", "relative_intensity": null, "raman_active": false, "kinetic_energy": "Na 91%"}, {"frequency_cm-1": 95, "symmetry": "T2g", "relative_intensity": null, "raman_active": true, "kinetic_energy": "Sb 85%", "motion": "bends SnSb₄ groups"}, {"frequency_cm-1": 96, "symmetry": "Eu", "relative_intensity": null, "raman_active": false, "kinetic_energy": "Sb 99%", "motion": "bends SnSb₄ groups"}, {"frequency_cm-1": 99, "symmetry": "T2u", "relative_intensity": null, "raman_active": false, "kinetic_energy": "Na 87%"}, {"frequency_cm-1": 111, "symmetry": "T1u", "relative_intensity": 18, "raman_active": false, "kinetic_energy": "Na 58%, Sb 37%"}, {"frequency_cm-1": 122, "symmetry": "A2u", "relative_intensity": null, "raman_active": false, "kinetic_energy": "Sb 64%, Na 36%", "motion": "stretches Sn–Sb symmetrically"}, {"frequency_cm-1": 123, "symmetry": "A1g", "relative_intensity": null, "raman_active": true, "kinetic_energy": "Sb 56%, Na 44%", "motion": "stretches Sn–Sb symmetrically"}, {"frequency_cm-1": 124, "symmetry": "T2g", "relative_intensity": null, "raman_active": true, "kinetic_energy": "Na 98%"}, {"frequency_cm-1": 127, "symmetry": "T2u", "relative_intensity": null, "raman_active": false, "kinetic_energy": "Na 97%"}, {"frequency_cm-1": 133, "symmetry": "T2g", "relative_intensity": null, "raman_active": true, "kinetic_energy": "Na 72%, Sb 18%"}, {"frequency_cm-1": 137, "symmetry": "A2u", "relative_intensity": null, "raman_active": false, "kinetic_energy": "Na 65%, Sb 35%"}, {"frequency_cm-1": 137, "symmetry": "Eg", "relative_intensity": null, "raman_active": true, "kinetic_energy": "Na 78%, Sb 22%"}, {"frequency_cm-1": 138, "symmetry": "A1g", "relative_intensity": null, "raman_active": true, "kinetic_energy": "Na 56%, Sb 44%"}, {"frequency_cm-1": 138, "symmetry": "T1u", "relative_intensity": 0, "raman_active": false, "kinetic_energy": "Na 90%"}, {"frequency_cm-1": 146, "symmetry": "Eu", "relative_intensity": null, "raman_active": false, "kinetic_energy": "Na 99%"}, {"frequency_cm-1": 147, "symmetry": "T1u", "relative_intensity": 100, "raman_active": false, "kinetic_energy": "Na 51%, Sb 36%"}, {"frequency_cm-1": 169, "symmetry": "T1g", "relative_intensity": null, "raman_active": false, "kinetic_energy": "Na 92%"}, {"frequency_cm-1": 172, "symmetry": "T2g", "relative_intensity": null, "raman_active": true, "kinetic_energy": "Sn 46%, Sb 31%, Na 23%", "motion": "stretches Sn–Sb antisymmetrically"}, {"frequency_cm-1": 185, "symmetry": "T1u", "relative_intensity": 23, "raman_active": false, "kinetic_energy": "Na 93%"}, {"frequency_cm-1": 188, "symmetry": "T2g", "relative_intensity": null, "raman_active": true, "kinetic_energy": "Na 93%"}, {"frequency_cm-1": 190, "symmetry": "T2u", "relative_intensity": null, "raman_active": false, "kinetic_energy": "Na 97%"}, {"frequency_cm-1": 195, "symmetry": "A2u", "relative_intensity": null, "raman_active": false, "kinetic_energy": "Na 100%"}, {"frequency_cm-1": 201, "symmetry": "T1u", "relative_intensity": 6, "raman_active": false, "kinetic_energy": "Na 60%, Sn 32%"}]}, "ground_state": {"method": "r²SCAN+rVV10", "program": "dft", "energy_above_hull_meV_per_atom": 0, "magnetic_order": "none"}, "notes_on_the_results": {"notes": ["By symmetry, the optical modes are 2A1g + 2Eg + 6T2g, seen in Raman spectra alone; 7T1u, seen in infrared spectra alone; and 3A2u + 3Eu + 3T1g + 4T2u, seen in neither.", "The Born charges, as means over directions and each element's atoms, are 0.97 for Na, 1.44 for Sn and −2.30 for Sb. A line's dipole needn't follow from the mean Born charges, since their principal values run from 0.41 to 1.73 for Na. A flat surface's strongest phonon polariton, at which the permittivity is −1, lies at 165 cm⁻¹.", "The remaining notes are on the crystal's structure and ground state.", "The ground state's band edges weren't searched for again with spin–orbit coupling, so its gap with that may be too wide.", "In r²SCAN+rVV10, a gap as narrow as this crystal's is often half the real one, or less."]}, "run_times": {"this_property": ["r²SCAN+rVV10 finite-difference Γ-point phonons with their ground state (26 atoms, 4×4×4 k-mesh): 5.6 min on 16 vCPUs (Intel Xeon).", "r²SCAN DFPT permittivity and Born charges with their ground state (26 atoms, 4×4×4 k-mesh, further k-points of its own for the field's response): 68 s on 16 vCPUs (AMD EPYC).", "Together these used 1.8 vCPU-hours."]}}